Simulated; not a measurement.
{"formula": "Tb3CuSiS7", "space_group": "P6_3", "property": "electric field gradients and quadrupole couplings", "method": {"name": "r²SCAN", "program": "our DFT code", "known_error": "In our tests on 74 crystals, 83 quadrupole couplings of various elements lay typically 10% from the measured ones, and within 25% four times in five, though small ones can be far off."}, "notes": ["The gradients are for atoms at rest. Vzz is the tensor's principal value of largest size. A coupling is the size of eQVzz/h, for the isotope's tabulated quadrupole moment Q (Stone, IAEA, INDC(NDS)-0833, 2021). A site's number counts its element's sites in the structure's order.", "Any hyperfine field from the 4f moments of Tb is left out.", "The remaining notes are on the crystal's structure and ground state.", "Tb is calculated as trivalent, with its 4f electrons held in the core, so their moment and levels are left out. Its PAW file is pslibrary's, regenerated with an added f projector that was set by agreement with VASP.", "r²SCAN puts Cu's and Ag's filled d levels too high, so such a compound's gap is typically 0.6 to 1.1 eV too narrow, and can close."], "caution": "Some of these results are doubtful; see the notes after them.", "structure": {"cell": {"a": 9.91, "c": 5.696}, "sites": [["Tb", "6c", 0.128, 0.3572, 0], ["Cu", "2a", 0, 0, 0.4608], ["Si", "2b", "1/3", "2/3", 0.589], ["S", "2b", "1/3", "2/3", 0.2205], ["S", "6c", 0.0928, 0.256, 0.4751], ["S", "6c", 0.1076, 0.5842, 0.7367]], "relaxed_in": "r²SCAN", "starting_structure": "a calculated one from the Materials Project"}, "values": {"sites": {"Tb": {"Vzz_1e21_V_per_m2": null}, "Cu": {"Vzz_1e21_V_per_m2": 9.06, "asymmetry": 0.0, "Vzz_axis": "along c", "isotope": "63Cu", "quadrupole_coupling_size_MHz": 48.2, "highest_NQR_line_MHz": 24.1}, "Si": {"Vzz_1e21_V_per_m2": -0.92, "asymmetry": 0.0}, "S1": {"Vzz_1e21_V_per_m2": 9.21, "asymmetry": 0.0, "isotope": "33S", "quadrupole_coupling_size_MHz": 15.5, "highest_NQR_line_MHz": 7.73}, "S2": {"Vzz_1e21_V_per_m2": -2.56, "asymmetry": 0.97, "isotope": "33S", "quadrupole_coupling_size_MHz": 4.3, "highest_NQR_line_MHz": 2.46}, "S3": {"Vzz_1e21_V_per_m2": 9.73, "asymmetry": 0.14, "isotope": "33S", "quadrupole_coupling_size_MHz": 16.3, "highest_NQR_line_MHz": 8.19}}}, "ground_state": {"method": "r²SCAN", "program": "our DFT code", "energy_above_hull_meV_per_atom": 0, "magnetic_order_without_4f_moments": "none"}, "notes_on_the_results": {"notes": ["In 10²¹ V/m², Vzz comes out as −10.5 (asymmetry 0.79) at Tb. That isn't given as a value, since the 4f electrons are frozen as a round shell, which leaves out their own gradient.", "By Löwdin's projections, Cu's d orbitals hold 9.75 electrons, and dxy + dx²−y² − (dxz + dyz)/2 − dz² is −0.10, with z along the axis of Vzz. These counts move charge from anions to cations, so they compare only between sites with like neighbours, and to about 0.03 electron. A positive imbalance makes Vzz more positive, but uneven p orbitals, which aren't counted, often outweigh it.", "Where the asymmetry is near 1, Vzz's sign and axis say little."]}, "run_times": {"this_property": ["Our DFT code, r²SCAN single point with electric field gradients (24 atoms, 112 k-points): 20 s on 16 vCPUs (AMD EPYC).", "Our DFT code, r²SCAN single point (24 atoms, 112 k-points): 24 s on 16 vCPUs (AMD EPYC).", "Together these used 12 vCPU-minutes."]}}